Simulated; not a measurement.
{"formula": "SrMg3Ir", "space_group": "Pm-3m", "property": "electric field gradients and quadrupole couplings", "method": {"name": "r²SCAN", "program": "dft", "known_error": "In our tests on 74 crystals, 83 quadrupole couplings of various elements lay typically 10% from the measured ones, and within 25% four times in five, though small ones can be far off."}, "notes": ["The gradients are for atoms at rest. Vzz is the tensor's principal value of largest size. A coupling is the size of eQVzz/h, for the isotope's tabulated quadrupole moment Q (Stone, IAEA, INDC(NDS)-0833, 2021).", "Spin–orbit coupling is left out, which can move the gradients at and beside Ir. In our tests it moved some heavy elements' by next to nothing, and Bi's in Bi₂Se₃ by over half."], "values": {"sites": {"Sr": {"Vzz_1e21_V_per_m2": 0.0}, "Mg": {"Vzz_1e21_V_per_m2": -3.86, "asymmetry": 0.0, "Vzz_axis": "along ⟨100⟩ (towards a neighbouring Ir)", "isotope": "25Mg", "quadrupole_coupling_size_MHz": 18.6, "highest_NQR_line_MHz": 5.58}, "Ir": {"Vzz_1e21_V_per_m2": 0.0}}}, "structure": {"cell": {"a": 5.06}, "sites": [["Sr", "1a", 0, 0, 0], ["Mg", "3c", 0, 0.5, 0.5], ["Ir", "1b", 0.5, 0.5, 0.5]], "relaxed_in": "r²SCAN", "starting_structure": "a calculated one from the Alexandria database"}, "ground_state": {"method": "r²SCAN", "program": "dft", "energy_above_hull_meV_per_atom": 40, "magnetic_order": "none"}, "notes_on_the_results": {"notes": ["Among the atoms of Mg, Vzz lies along 3 different directions."]}, "run_times": {"this_property": ["r²SCAN single point with electric field gradients, 2 runs (5 atoms): 16 s (1,458 k-points) and 21 s (3,456 k-points) on 4 vCPUs (Intel Xeon)."]}}